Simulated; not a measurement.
{"formula": "Yb2CuGe4O12", "space_group": "P-1", "property": "a calculation that gave no result", "of": {"calculation": "the spins' linear response", "settings": {"transition": "Néel", "functional": "r2SCAN"}}, "method": {"name": "the spins' linear response, for the crystal as relaxed in r²SCAN+U (U = 3 eV on Cu)", "program": "dft"}, "notes": ["The remaining notes are on the crystal's structure and ground state.", "r²SCAN binds trivalent Yb too weakly, by about 0.6 eV for each Yb atom beyond its usual error, and divalent YbCl₂ by 0.4, in our tests against measurement. It also puts Yb's filled 4f levels too high, which narrows the gap of a compound of divalent Yb or closes it.", "Beside the open 4f shell of trivalent Ce, Eu or Yb, the gap in r²SCAN+U usually opens at the 4f levels, and was 4 to 8 times too narrow in our tests on five oxides.", "With spin–orbit coupling a gap in r²SCAN+U is usually too narrow, so it needn't be nearer the real one than the gap without.", "r²SCAN+U can choose the wrong magnetic order, or give one to a crystal that really has none."], "caution": "The crystal's structure or ground state is in some doubt; see the notes after the results.", "structure": {"cell": {"a": 4.919, "b": 7.117, "c": 7.875, "alpha": 66.57, "beta": 87.01, "gamma": 77.33}, "sites": [["Yb", "2i", 0.0442, 0.7708, 0.4497], ["Cu", "1a", 0, 0, 0], ["Ge", "2i", 0.4165, 0.3817, 0.7938], ["Ge", "2i", 0.4579, 0.1658, 0.224], ["O", "2i", 0.2504, 0.0106, 0.7966], ["O", "2i", 0.2103, 0.4252, 0.6053], ["O", "2i", 0.2557, 0.7754, 0.1948], ["O", "2i", 0.2638, 0.3012, 0.0107], ["O", "2i", 0.2232, 0.066, 0.3905], ["O", "2i", 0.4136, 0.6558, 0.7133]], "relaxed_in": "r²SCAN+U (U = 3 eV on Cu)", "starting_structure": "a calculated one from the Materials Project"}, "ground_state": {"method": "r²SCAN+U", "program": "dft", "energy_above_hull_meV_per_atom": 41, "magnetic_order": "antiferromagnetic"}, "notes_on_the_results": {"notes": ["The calculation in r²SCAN gave no ordering temperature. The response leaves out the U with which the crystal was relaxed. The order doesn't hold on the finer mesh, since some of its spins turn over, so there are no values.", "The remaining notes are on the crystal's structure and ground state.", "Relaxing the crystal in its magnetic order failed or led to another order, so its structure is not its own minimum.", "The ground state's band edges weren't searched for again with spin–orbit coupling, so its gap with that may be too wide."]}, "run_times": {"this_calculation": ["r²SCAN single point (38 atoms, 36 k-points, spin-polarised, light settings): 7.1 min on 16 vCPUs (AMD EPYC).", "r²SCAN single point with exchange couplings (38 atoms, 70 k-points, spin-polarised): 52 min on 32 vCPUs (Intel Xeon).", "Together these used 30 vCPU-hours."]}}